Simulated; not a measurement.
{"formula": "Sr3Ti2O7", "space_group": "I4/mmm", "property": "quasiparticle band gap", "method": {"name": "G₀W₀ from r²SCAN with the DFT code's correction for the incomplete basis, without phonons or spin–orbit coupling, but for the values that name the coupling", "program": "The DFT code, with the basis correction from", "known_error": "In our tests on 28 compounds of Ti, V or Cr, G₀W₀ from r²SCAN with the basis correction and the self-energy's diagonal alone missed 9 measured band gaps by 0.3 eV on average (by 6% in the median) and by 0.9 at worst, and was too wide in 7 and too narrow in 2. It lay from 0.27 eV below to 2.61 eV above the 19 measured optical gaps, which excitons can lower, and differed from them by 32% in the median. Spin–orbit coupling was included in 24 of those tests."}, "notes": ["For the gap with spin–orbit coupling, each band edge is moved as the coupling moves it in r²SCAN.", "Excitons absorb light below this gap: by some tens of meV in a covalent semiconductor, by up to several tenths of an eV in an oxide, and by 1 to 4 eV where molecular ions or separate groups, such as NO₂⁻ or VO₄³⁻, hold them.", "Coordinates of k are in the reciprocal axes of the conventional cell."], "values": {"band_gap_eV": 3.66, "gap_type": "indirect", "valence_top_at": "zone-boundary point k = (0.5, 0.5, 0)", "conduction_bottom_at": "Γ", "least_direct_gap_eV": 3.98, "least_direct_gap_at": "Γ", "numerical_error_eV": 0.25, "quasiparticle_weight_at_valence_top": 0.74, "quasiparticle_weight_at_conduction_bottom": 0.75, "gap_between_the_same_states_in_r²SCAN_eV": 2.35, "gap_between_the_same_states_with_bare_exchange_eV": 14.5, "band_gap_with_spin_orbit_eV": 3.66, "least_direct_gap_with_spin_orbit_eV": 3.97}, "measured": ["Measured: band gap 3.2 eV (layered perovskite).", "Measured: band gap 3.14 eV (powder, UV-visible diffuse reflectance).", "Measured: band gap 3.44 eV (powder, 295 K, diffuse reflectance)."], "structure": {"cell": {"a": 3.903, "c": 20.343}, "sites": [["Sr", "2a", 0, 0, 0], ["Sr", "4e", 0, 0, 0.1843], ["Ti", "4e", 0, 0, 0.4024], ["O", "2b", 0, 0, 0.5], ["O", "4e", 0, 0, 0.3065], ["O", "8g", 0, 0.5, 0.0961]], "relaxed_in": "r²SCAN", "starting_structure": "a measured one from the Crystallography Open Database"}, "ground_state": {"method": "r²SCAN", "program": "dft", "energy_above_hull_meV_per_atom": 0, "band_gap_eV": 2.35, "magnetic_order": "none"}, "notes_on_the_results": {"notes": ["On 72 k-points, with the screening and the empty bands cut off at 100 eV, G₀W₀'s gap is an unconverged 3.70 eV between the final edge states. Extrapolating the mesh, from 36 and 72 points, changes that by −0.01 eV. The DFT code's own correction for the incomplete basis, taken from two further runs on that finer mesh, one without it and one with it and with the program's own choice of bands and screening cutoff, changes it by −0.04 eV. The numerical error is about ±0.25 eV, mostly from the basis. The basis's share of that error isn't measured for this crystal, but is taken as 40% of the correction, and at least 0.25 eV.", "The compact d levels of Ti converge very slowly with the basis in GW, so where they form a band edge, the gap rests on the DFT code's correction for that basis, and may be off by a few tenths of an eV. Its accuracy isn't established for Ti, where the error may be larger.", "Spin–orbit coupling changes r²SCAN's gap by under 0.02 eV.", "As is usual, this G₀W₀ takes only the self-energy's diagonal, and linearises the quasiparticle equation. The weights Z are from the runs without the basis correction.", "The DFT code gives the quasiparticle levels and their correction for the basis, and our own scripts extrapolate them in k-points and interpolate them onto a denser mesh of k-points."]}, "run_times": {"this_property": ["G₀W₀@r²SCAN quasiparticle energies with their ground state (12 atoms, 36 k-points, 400 bands, 100 eV screening cutoff): 5.0 min on 4 vCPUs (AMD EPYC).", "G₀W₀@r²SCAN quasiparticle energies with their ground state (12 atoms, 72 k-points, 400 bands, 100 eV screening cutoff): 3.5 min on 16 vCPUs (Intel Xeon).", "r²SCAN single point with band energies (12 atoms, 64 k-points, bands at 12 k-points): 9 s on 4 vCPUs (AMD EPYC).", "G₀W₀@r²SCAN quasiparticle energies without the basis correction, with their ground state (12 atoms, 72 k-points, 400 bands, 100 eV screening cutoff): 57 s on 4 vCPUs (Intel Xeon).", "G₀W₀@r²SCAN quasiparticle energies with the basis correction, with their ground state (12 atoms, 72 k-points, 279 bands, 100 eV screening cutoff): 50 s on 4 vCPUs (Intel Xeon).", "r²SCAN+SOC single point with band energies (12 atoms, 64 k-points, with a search for the band edges): 29 s on 16 vCPUs (AMD EPYC).", "Together these used 92 vCPU-minutes."]}}